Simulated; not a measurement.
{"formula": "Rh2AuGe4", "space_group": "R-3m", "property": "orbital make-up of the electronic states", "method": {"name": "r²SCAN, with Löwdin's projections of the states", "program": "our DFT code", "known_error": "In our tests on 61 crystals, our DFT code and VASP agreed within 0.05 eV on a centre and 1 point on a share nine times in ten, but another choice of orbitals often changes a share by 10 to 60% of itself, and typically moves a centre by 0.1 eV, or by 0.3 for an early metal's d and 0.7 for a metal's p."}, "notes": ["Our DFT code projects the states on free atoms' orbitals, made orthogonal by Löwdin's method, and our own script averages over energy, so counts and shares are approximate.", "A shell's centre is the mean energy of the middle 80% of its filled states, over all its element's atoms, and its marks are the means around their 10% and 90% points. Its count includes its share of the bonds, so a formally empty shell has one too.", "Energies are from the Fermi level, and states are counted down to −12 eV, or −17 for Ge 4s and Ge 4p. A shell may have gaps between its marks, so its centre is a mean and needn't be a level. Weight in a distant band can pull a mark far out, and the centre too.", "Densities of states are of both spins, and are converged to about 5%, except beside narrow peaks and in dips. Those at the Fermi level are averaged over about 0.1 eV, so beside a steep edge they take in its tail.", "The rest of the states lies in shells that aren't named, such as most elements' outer s, or in no orbital, as between the atoms. Most metals' empty p shells aren't projected on, so their neighbours' counts and shares take in part of that weight.", "These states are calculated without spin–orbit coupling, which would split Au 5d."], "values": {"filled_shells": {"Rh 4d": {"electrons_per_atom": 8.4, "centre_eV": -3.02, "lower_mark_eV": -5.8, "upper_mark_eV": -1.2}, "Au 5d": {"electrons_per_atom": 9.5, "centre_eV": -5.19, "lower_mark_eV": -6.4, "upper_mark_eV": -3.3}, "Ge 4s": {"electrons_per_atom": 1.5, "centre_eV": -8.83, "lower_mark_eV": -11.2, "upper_mark_eV": -2.8}, "Ge 4p": {"electrons_per_atom": 2.6, "centre_eV": -3.85, "lower_mark_eV": -7.9, "upper_mark_eV": -0.8}}, "states_at_the_fermi_level_per_eV_per_atom": 0.41, "mean_states_per_eV_per_atom_in_ranges_from_the_fermi_level": {"−1.5 to 0 eV": 0.46, "−0.3 to 0 eV": 0.4, "0 to 0.3 eV": 0.37, "0 to 1.5 eV": 0.34}, "shares_at_the_fermi_level_percent": {"Ge 4p": 45, "Rh 4d": 32, "Ge 4s": 13, "Au 5d": 4, "the rest": 6}, "states_at_the_fermi_level_per_eV_per_atom_of_its_element": {"Rh 4d": 0.46, "Au 5d": 0.12, "Ge 4s": 0.09, "Ge 4p": 0.32}}, "structure": {"cell": {"a": 3.927, "c": 27.149}, "sites": [["Rh", "6c", 0, 0, 0.1003], ["Au", "3a", 0, 0, 0], ["Ge", "6c", 0, 0, 0.195], ["Ge", "6c", 0, 0, 0.3893]], "relaxed_in": "r²SCAN", "starting_structure": "a calculated one from the Open Quantum Materials Database"}, "ground_state": {"method": "r²SCAN", "program": "our DFT code", "energy_above_hull_meV_per_atom": 93, "magnetic_order": "none"}, "notes_on_the_results": {"notes": ["Within 1.5 eV of the Fermi level the density of states, per eV and atom and averaged over about 0.1 eV, is highest (0.52) at −0.85 eV. Within 1.5 eV of the Fermi level it is lowest (0.32) at +0.65 eV."]}, "run_times": {"this_property": ["Our DFT code, r²SCAN single point with density of states (7 atoms, 11×11×11 k-mesh, 19×19×19 k-mesh for the density of states): 27 s on 16 vCPUs (AMD EPYC)."]}}